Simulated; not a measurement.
{"material": "BiScO₃/SrHfO₃ on LaScO₃(001)", "family": "junctions of perovskite oxides", "design": {"substrate": "LaScO3", "face": "001", "first": "BiScO3", "second": "SrHfO3"}, "junction": "BiScO₃/SrHfO₃ on LaScO₃(001)", "structure": "perovskite", "substrate": "LaScO₃", "face": "(001)", "method": {"program": "dft", "version": "0.2.0 for most permittivities and relaxations of superlattices", "settings": "PAW at 520 eV. Each layer is relaxed in r²SCAN as a strained bulk crystal. Its band edges are those of a dielectric-dependent hybrid, which is PBE0 with its share of exact exchange set once to the inverse of the layer's electronic permittivity in r²SCAN. r²SCAN adds the shifts from a finer k-mesh and from spin–orbit coupling. The potentials at the atoms of an r²SCAN superlattice line up the two layers, whose middles are held while the interfaces relax, and the barriers are the mean of its two interfaces'."}, "check_against_measurements": {"summary": "The barrier for holes was compared with five measured junctions (Schafranek et al., 2011; Treske et al., 2015; Baniecki et al., 2017; Kim et al., 2019; Hoffmann et al., 2026), which are too few for a verdict. Two of the five are photoemission values that their authors think 0.3 and 0.4 eV too small, and two more junctions were left out since laboratories disagree. Its mean error was 0.58 eV in a value, more than the measured values' mean size of 0.34 eV, and 0.43 eV in a change between two junctions, which beats predicting no change (0.73 eV) only through one of the five. Two barriers calculated as 1.1 eV were measured as 0.16 and 0.30 eV, and one calculated as −0.54 eV as 0.15 eV. HSE06, which hadn't been chosen beforehand, did better on the same five, with 0.37 eV in a value and 0.16 eV in a change. The barrier for electrons did worse than predicting no change, with a mean error of 1.2 eV on six junctions, whose values were derived from valence offsets and gaps, or from tunnelling fits that their authors call underestimates (Kim et al., 2017 and 2019; Cho et al., 2021). Alloys and the gaps are unchecked.", "properties": {"barrier for holes": {"bar": "missed, with too few cases, an error in a change of 0.43 eV, against a bar of 0.35 and 0.73 for predicting no change, and an error in a value of 0.58 eV, against a bar of 0.17", "least_change_taken_as_resolved": "0.75 eV"}}, "failed": {"barrier for electrons": "an error in a change of 0.83 eV, against a bar of 0.13 and 0.27 for predicting no change"}}, "warnings": "An alloy is one small ordered cell, the interfaces are undoped, and the atoms don't vibrate. Whether a layer could be grown, or would relax its strain, separate or take another structure, is untested. Each bulk layer keeps a centre of inversion, so a ferroelectric is calculated unpolarised. The superlattice's free planes can polarise. In five junctions with a titanate, barring their moves in the plane changed the r²SCAN line-up by up to 0.05 eV. Relaxed in the DFT code's r²SCAN, eleven alloys' lattice constants lay from 0.1% below to 0.8% above the interpolated ones, so an alloy's strains can be out by that much. Two B cations in equal amounts are in rock-salt order, whose gap may be far from a random alloy's. The layers share an AO plane at one interface and a BO₂ plane at the other, and the barriers are the mean of the two. Those planes leave no charge even where the cations' valences differ, so any electron gas is left out.", "definitions": "The barrier for electrons is the second layer's conduction edge less the first's, and that for holes is the first's valence edge less the second's. Of the four methods, the last is the result, and the only one that the check against measurements speaks of. The substrate only sets the lattice in the plane. Strain is positive under tension, against a lattice that in an alloy is interpolated linearly between calculated ones.", "barriers_from_the_first_layer_into_the_second_eV": {"r²SCAN": {"electrons": 0.909, "holes": 0.585}, "HSE06": {"electrons": 1.045, "holes": 0.901}, "dielectric-dependent hybrid": {"electrons": 1.292, "holes": 1.251}, "that hybrid with spin–orbit coupling": {"electrons": 1.759, "holes": 1.178}}, "calculated_alignment": "straddling (type I)", "layers": [{"material": "BiScO₃", "is_an_ordered_model_of_an_alloy": false, "strains_along_the_cell_vectors_in_the_plane_percent": [0.63, 0.63], "principal_strains_in_the_plane_percent": [0.63, 0.63], "strain_along_the_growth_percent": -0.71, "mean_bonds_A": {"Sc–O": 2.127}, "mean_B_O_B_angles_degrees": {"in the plane": 143.8, "across the plane": 142.0}, "electronic_permittivity_r2scan": 6.05, "share_of_exact_exchange": 0.165, "orbitals_of_the_edges_r2scan": {"valence": {"O 2p": 0.793, "Sc 4s": 0.006, "Sc 3d": 0.019, "Bi 6s": 0.154, "Bi 6p": 0.024}, "conduction": {"O 2s": 0.135, "O 2p": 0.122, "Sc 3s": 0.005, "Sc 4s": 0.015, "Sc 3d": 0.196, "Bi 6p": 0.527}}, "gap_eV": {"r²SCAN": 3.226, "HSE06": 3.856, "dielectric-dependent hybrid": 3.959, "that hybrid with spin–orbit coupling": 3.465}, "structure_before_relaxing_A": {"symbols": ["O", "O", "O", "O", "O", "O", "O", "O", "O", "O", "O", "O", "Sc", "Sc", "Sc", "Sc", "Bi", "Bi", "Bi", "Bi"], "cell": [[5.733, 0.0, 0.0], [0.0, 5.733, 0.0], [0.0, 0.0, 8.026606]], "positions": [[1.289925, 1.576575, -0.20066], [4.156425, 1.289925, 0.20066], [1.576575, 4.443075, -0.20066], [4.443075, 4.156425, 0.20066], [0.286658, 0.0, 2.006651], [2.579842, 2.8665, 2.006651], [1.289925, 1.576575, 4.213962], [4.156425, 1.289925, 3.812643], [1.576575, 4.443075, 4.213962], [4.443075, 4.156425, 3.812643], [-0.286658, 0.0, 6.019954], [3.153158, 2.8665, 6.019954], [0.0, 0.0, 0.0], [2.8665, 2.8665, 0.0], [0.0, 0.0, 4.013303], [2.8665, 2.8665, 4.013303], [2.8665, 0.0, 2.006651], [0.0, 2.8665, 2.006651], [2.8665, 0.0, 6.019954], [0.0, 2.8665, 6.019954]]}, "structure_after_relaxing_A": {"symbols": ["O", "O", "O", "O", "O", "O", "O", "O", "O", "O", "O", "O", "Sc", "Sc", "Sc", "Sc", "Bi", "Bi", "Bi", "Bi"], "cell": [[5.733, 0.0, 0.0], [0.0, 5.733, 0.0], [0.0, 0.0, 7.999804]], "positions": [[1.0744, 1.767937, 7.554081], [3.9409, 1.098563, 0.445723], [1.7921, 4.634437, 7.554081], [4.6586, 3.965063, 0.445723], [0.664162, 0.181602, 1.999951], [2.202338, 3.048102, 1.999951], [1.0744, 1.767937, 4.445625], [3.9409, 1.098563, 3.554179], [1.7921, 4.634437, 4.445625], [4.6586, 3.965063, 3.554179], [5.068838, -0.181602, 5.999853], [3.530662, 2.684898, 5.999853], [0.0, -0.0, 0.0], [2.8665, 2.8665, 0.0], [0.0, -0.0, 3.999902], [2.8665, 2.8665, 3.999902], [2.906581, -0.199068, 1.999951], [-0.040081, 2.667432, 1.999951], [2.826419, 0.199068, 5.999853], [0.040081, 3.065568, 5.999853]]}}, {"material": "SrHfO₃", "is_an_ordered_model_of_an_alloy": false, "strains_along_the_cell_vectors_in_the_plane_percent": [-0.81, -0.81], "principal_strains_in_the_plane_percent": [-0.81, -0.81], "strain_along_the_growth_percent": 0.47, "mean_bonds_A": {"Hf–O": 2.076}, "mean_B_O_B_angles_degrees": {"in the plane": 156.7, "across the plane": 158.6}, "electronic_permittivity_r2scan": 4.09, "share_of_exact_exchange": 0.245, "orbitals_of_the_edges_r2scan": {"valence": {"O 2p": 0.978, "Hf 5p": 0.009, "Hf 4f": 0.01}, "conduction": {"O 2p": 0.024, "Hf 5d": 0.975}}, "gap_eV": {"r²SCAN": 4.719, "HSE06": 5.802, "dielectric-dependent hybrid": 6.503, "that hybrid with spin–orbit coupling": 6.402}, "structure_before_relaxing_A": {"symbols": ["O", "O", "O", "O", "O", "O", "O", "O", "O", "O", "O", "O", "Hf", "Hf", "Hf", "Hf", "Sr", "Sr", "Sr", "Sr"], "cell": [[5.733, 0.0, 0.0], [0.0, 5.733, 0.0], [0.0, 0.0, 8.214141]], "positions": [[1.289925, 1.576575, -0.205357], [4.156425, 1.289925, 0.205357], [1.576575, 4.443075, -0.205357], [4.443075, 4.156425, 0.205357], [0.286645, 0.0, 2.053535], [2.579855, 2.8665, 2.053535], [1.289925, 1.576575, 4.312428], [4.156425, 1.289925, 3.901713], [1.576575, 4.443075, 4.312428], [4.443075, 4.156425, 3.901713], [-0.286645, 0.0, 6.160606], [3.153145, 2.8665, 6.160606], [0.0, 0.0, 0.0], [2.8665, 2.8665, 0.0], [0.0, 0.0, 4.107071], [2.8665, 2.8665, 4.107071], [2.8665, 0.0, 2.053535], [0.0, 2.8665, 2.053535], [2.8665, 0.0, 6.160606], [0.0, 2.8665, 6.160606]]}, "structure_after_relaxing_A": {"symbols": ["O", "O", "O", "O", "O", "O", "O", "O", "O", "O", "O", "O", "Hf", "Hf", "Hf", "Hf", "Sr", "Sr", "Sr", "Sr"], "cell": [[5.733, 0.0, 0.0], [0.0, 5.733, 0.0], [0.0, 0.0, 8.21245]], "positions": [[1.218641, 1.648322, 7.925944], [4.085141, 1.218178, 0.286506], [1.647859, 4.514822, 7.925944], [4.514359, 4.084678, 0.286506], [0.37911, 0.082643, 2.053112], [2.48739, 2.949143, 2.053112], [1.218641, 1.648322, 4.392731], [4.085141, 1.218178, 3.819719], [1.647859, 4.514822, 4.392731], [4.514359, 4.084678, 3.819719], [5.35389, -0.082643, 6.159337], [3.24561, 2.783857, 6.159337], [0.0, -0.0, 0.0], [2.8665, 2.8665, 0.0], [0.0, -0.0, 4.106225], [2.8665, 2.8665, 4.106225], [2.893472, -0.150246, 2.053112], [-0.026972, 2.716254, 2.053112], [2.839528, 0.150246, 6.159337], [0.026972, 3.016746, 6.159337]]}}], "superlattice": {"thicknesses_A": {"BiScO₃": 22.0, "SrHfO₃": 26.7}, "atoms_held": [1, 3, 6, 8, 11, 14, 17, 20, 23, 26, 29, 31, 34, 36, 39, 42, 45, 48, 51, 53, 56, 59, 63, 66, 70, 73, 76, 79, 82, 85, 89, 92, 95, 98, 102, 105, 108, 111, 115, 118], "structure_before_relaxing_A": {"symbols": ["O", "O", "O", "O", "O", "O", "O", "O", "O", "O", "O", "O", "O", "O", "O", "O", "O", "O", "O", "O", "O", "O", "O", "O", "O", "O", "O", "O", "O", "O", "O", "O", "O", "Sc", "Sc", "Sc", "Sc", "Sc", "Sc", "Sc", "Sc", "Sc", "Sc", "Sc", "Bi", "Bi", "Bi", "Bi", "Bi", "Bi", "Bi", "Bi", "Bi", "Bi", "Bi", "O", "O", "O", "O", "O", "O", "O", "O", "O", "O", "O", "O", "O", "O", "O", "O", "O", "O", "O", "O", "O", "O", "O", "O", "O", "O", "O", "O", "O", "O", "O", "O", "O", "O", "O", "O", "O", "O", "O", "Hf", "Hf", "Hf", "Hf", "Hf", "Hf", "Hf", "Hf", "Hf", "Hf", "Hf", "Hf", "Hf", "Sr", "Sr", "Sr", "Sr", "Sr", "Sr", "Sr", "Sr", "Sr", "Sr", "Sr", "Sr", "Sr"], "cell": [[5.733, 0.0, 0.0], [0.0, 5.733, 0.0], [0.0, 0.0, 48.689924]], "positions": [[1.0744, 1.767937, 48.244201], [1.0744, 1.767937, 7.554081], [1.0744, 1.767937, 15.553885], [3.9409, 1.098563, 8.445527], [3.9409, 1.098563, 16.445331], [1.7921, 4.634437, 48.244201], [1.7921, 4.634437, 7.554081], [1.7921, 4.634437, 15.553885], [4.6586, 3.965063, 8.445527], [4.6586, 3.965063, 16.445331], [0.664162, 0.181602, 1.999951], [0.664162, 0.181602, 9.999755], [0.664162, 0.181602, 17.999559], [2.202338, 3.048102, 1.999951], [2.202338, 3.048102, 9.999755], [2.202338, 3.048102, 17.999559], [1.0744, 1.767937, 4.445625], [1.0744, 1.767937, 12.445429], [1.0744, 1.767937, 20.445233], [3.9409, 1.098563, 3.554179], [3.9409, 1.098563, 11.553983], [3.9409, 1.098563, 19.553787], [1.7921, 4.634437, 4.445625], [1.7921, 4.634437, 12.445429], [1.7921, 4.634437, 20.445233], [4.6586, 3.965063, 3.554179], [4.6586, 3.965063, 11.553983], [4.6586, 3.965063, 19.553787], [5.068838, 5.551398, 5.999853], [5.068838, 5.551398, 13.999657], [3.530662, 2.684898, 5.999853], [3.530662, 2.684898, 13.999657], [3.530662, 2.684898, 21.999461], [-0.0, -0.0, 0.0], [-0.0, -0.0, 7.999804], [-0.0, -0.0, 15.999608], [2.8665, 2.8665, 7.999804], [2.8665, 2.8665, 15.999608], [-0.0, -0.0, 3.999902], [-0.0, -0.0, 11.999706], [-0.0, -0.0, 19.99951], [2.8665, 2.8665, 3.999902], [2.8665, 2.8665, 11.999706], [2.8665, 2.8665, 19.99951], [2.906581, 5.533932, 1.999951], [2.906581, 5.533932, 9.999755], [2.906581, 5.533932, 17.999559], [5.692919, 2.667432, 1.999951], [5.692919, 2.667432, 9.999755], [5.692919, 2.667432, 17.999559], [2.826419, 0.199068, 5.999853], [2.826419, 0.199068, 13.999657], [0.040081, 3.065568, 5.999853], [0.040081, 3.065568, 13.999657], [0.040081, 3.065568, 21.999461], [1.218641, 1.648322, 23.766068], [1.218641, 1.648322, 31.978518], [1.218641, 1.648322, 40.190968], [4.085141, 1.218178, 24.33908], [4.085141, 1.218178, 32.55153], [4.085141, 1.218178, 40.76398], [4.085141, 1.218178, 0.286506], [1.647859, 4.514822, 23.766068], [1.647859, 4.514822, 31.978518], [1.647859, 4.514822, 40.190968], [4.514359, 4.084678, 24.33908], [4.514359, 4.084678, 32.55153], [4.514359, 4.084678, 40.76398], [4.514359, 4.084678, 0.286506], [0.37911, 0.082643, 26.105686], [0.37911, 0.082643, 34.318136], [0.37911, 0.082643, 42.530586], [2.48739, 2.949143, 26.105686], [2.48739, 2.949143, 34.318136], [2.48739, 2.949143, 42.530586], [1.218641, 1.648322, 28.445305], [1.218641, 1.648322, 36.657755], [1.218641, 1.648322, 44.870205], [4.085141, 1.218178, 27.872293], [4.085141, 1.218178, 36.084743], [4.085141, 1.218178, 44.297193], [1.647859, 4.514822, 28.445305], [1.647859, 4.514822, 36.657755], [1.647859, 4.514822, 44.870205], [4.514359, 4.084678, 27.872293], [4.514359, 4.084678, 36.084743], [4.514359, 4.084678, 44.297193], [5.35389, 5.650357, 21.999461], [5.35389, 5.650357, 30.211911], [5.35389, 5.650357, 38.424361], [5.35389, 5.650357, 46.636811], [3.24561, 2.783857, 30.211911], [3.24561, 2.783857, 38.424361], [3.24561, 2.783857, 46.636811], [-0.0, -0.0, 24.052574], [-0.0, -0.0, 32.265024], [-0.0, -0.0, 40.477474], [2.8665, 2.8665, 24.052574], [2.8665, 2.8665, 32.265024], [2.8665, 2.8665, 40.477474], [2.8665, 2.8665, 0.0], [-0.0, -0.0, 28.158799], [-0.0, -0.0, 36.371249], [-0.0, -0.0, 44.583699], [2.8665, 2.8665, 28.158799], [2.8665, 2.8665, 36.371249], [2.8665, 2.8665, 44.583699], [2.893472, 5.582754, 26.105686], [2.893472, 5.582754, 34.318136], [2.893472, 5.582754, 42.530586], [5.706028, 2.716254, 26.105686], [5.706028, 2.716254, 34.318136], [5.706028, 2.716254, 42.530586], [2.839528, 0.150246, 21.999461], [2.839528, 0.150246, 30.211911], [2.839528, 0.150246, 38.424361], [2.839528, 0.150246, 46.636811], [0.026972, 3.016746, 30.211911], [0.026972, 3.016746, 38.424361], [0.026972, 3.016746, 46.636811]]}, "structure_after_relaxing_A": {"symbols": ["O", "O", "O", "O", "O", "O", "O", "O", "O", "O", "O", "O", "O", "O", "O", "O", "O", "O", "O", "O", "O", "O", "O", "O", "O", "O", "O", "O", "O", "O", "O", "O", "O", "Sc", "Sc", "Sc", "Sc", "Sc", "Sc", "Sc", "Sc", "Sc", "Sc", "Sc", "Bi", "Bi", "Bi", "Bi", "Bi", "Bi", "Bi", "Bi", "Bi", "Bi", "Bi", "O", "O", "O", "O", "O", "O", "O", "O", "O", "O", "O", "O", "O", "O", "O", "O", "O", "O", "O", "O", "O", "O", "O", "O", "O", "O", "O", "O", "O", "O", "O", "O", "O", "O", "O", "O", "O", "O", "O", "Hf", "Hf", "Hf", "Hf", "Hf", "Hf", "Hf", "Hf", "Hf", "Hf", "Hf", "Hf", "Hf", "Sr", "Sr", "Sr", "Sr", "Sr", "Sr", "Sr", "Sr", "Sr", "Sr", "Sr", "Sr", "Sr"], "cell": [[5.733, 0.0, 0.0], [0.0, 5.733, 0.0], [0.0, 0.0, 48.689924]], "positions": [[1.169102, 1.70661, 48.354765], [1.0744, 1.767937, 7.554081], [1.054155, 1.776918, 15.564748], [3.9409, 1.098563, 8.445527], [3.921118, 1.087191, 16.445958], [1.731693, 4.562365, 48.360088], [1.7921, 4.634437, 7.554081], [1.779575, 4.633146, 15.545979], [4.6586, 3.965063, 8.445527], [4.651187, 3.972409, 16.463876], [0.650859, 0.201063, 2.022364], [0.664162, 0.181602, 9.999755], [0.656297, 0.23162, 17.979712], [2.236532, 3.01984, 2.01056], [2.202338, 3.048102, 9.999755], [2.216369, 2.996123, 17.979236], [1.076327, 1.768487, 4.444117], [1.0744, 1.767937, 12.445429], [1.065781, 1.752733, 20.37495], [3.956686, 1.108456, 3.530926], [3.9409, 1.098563, 11.553983], [3.910069, 1.055914, 19.573909], [1.803533, 4.638129, 4.438323], [1.7921, 4.634437, 12.445429], [1.647431, 4.523389, 20.388116], [4.664985, 3.954537, 3.556754], [4.6586, 3.965063, 11.553983], [4.700142, 3.880106, 19.742014], [5.064498, 5.554528, 6.00242], [5.068838, 5.551398, 13.999657], [3.534992, 2.679654, 6.002957], [3.530662, 2.684898, 13.999657], [3.427958, 2.760735, 22.018043], [0.038376, -0.011967, -0.045225], [0.0, 0.0, 7.999804], [-0.011818, -0.011942, 15.987281], [2.8665, 2.8665, 7.999804], [2.878176, 2.880986, 15.999355], [-0.003677, -0.010614, 3.998782], [0.0, 0.0, 11.999706], [0.017267, 0.019047, 20.008258], [2.88155, 2.872085, 4.00691], [2.8665, 2.8665, 11.999706], [2.808058, 2.866439, 20.008866], [2.887443, 5.556841, 1.984704], [2.906581, 5.533932, 9.999755], [2.895955, 5.574821, 18.000959], [5.688936, 2.630521, 1.981404], [5.692919, 2.667432, 9.999755], [5.744975, 2.624755, 18.016571], [2.823517, 0.198289, 6.003346], [2.826419, 0.199068, 13.999657], [0.04376, 3.059138, 5.990967], [0.040081, 3.065568, 13.999657], [-0.044173, 3.20424, 21.799494], [1.251058, 1.638084, 23.705728], [1.218641, 1.648322, 31.978518], [1.21703, 1.650077, 40.192432], [4.110357, 1.249566, 24.391022], [4.085141, 1.218178, 32.55153], [4.08348, 1.220603, 40.764352], [3.973138, 1.134755, 0.426287], [1.655499, 4.526359, 23.784576], [1.647859, 4.514822, 31.978518], [1.647142, 4.516136, 40.192912], [4.478682, 4.137463, 24.427878], [4.514359, 4.084678, 32.55153], [4.510837, 4.086313, 40.765039], [4.60329, 3.95968, 0.394876], [0.404263, 0.106848, 26.113075], [0.37911, 0.082643, 34.318136], [0.377485, 0.084865, 42.532006], [2.47116, 2.931906, 26.109116], [2.48739, 2.949143, 34.318136], [2.482078, 2.949146, 42.530696], [1.229488, 1.644412, 28.467604], [1.218641, 1.648322, 36.657755], [1.226432, 1.644432, 44.875593], [4.097728, 1.231275, 27.878628], [4.085141, 1.218178, 36.084743], [4.085758, 1.227907, 44.285841], [1.643955, 4.511229, 28.449947], [1.647859, 4.514822, 36.657755], [1.63808, 4.506054, 44.874063], [4.506765, 4.099236, 27.867061], [4.514359, 4.084678, 36.084743], [4.503064, 4.091277, 44.285376], [5.27609, 5.527306, 22.028213], [5.353208, 5.648678, 30.214247], [5.35389, 5.650357, 38.424361], [5.31917, 5.629568, 46.631246], [3.249817, 2.788675, 30.214406], [3.24561, 2.783857, 38.424361], [3.273927, 2.764875, 46.646305], [-0.0031, 0.01899, 24.074301], [0.0, 0.0, 32.265024], [-0.00116, 0.000825, 40.481296], [2.872129, 2.880982, 24.069912], [2.8665, 2.8665, 32.265024], [2.86522, 2.867605, 40.47279], [2.816828, 2.86874, -0.039441], [0.005655, 0.00613, 28.162421], [0.0, 0.0, 36.371249], [-0.010156, 0.006321, 44.599015], [2.866422, 2.868129, 28.162059], [2.8665, 2.8665, 36.371249], [2.864369, 2.871322, 44.568863], [2.90707, 5.586278, 26.115682], [2.893472, 5.582754, 34.318136], [2.889186, 5.586329, 42.525423], [5.698234, 2.728142, 26.107096], [5.706028, 2.716254, 34.318136], [5.702198, 2.716633, 42.52717], [2.806604, 0.205865, 22.032748], [2.840552, 0.151311, 30.211794], [2.839528, 0.150246, 38.424361], [2.831944, 0.171179, 46.604734], [0.027814, 3.019242, 30.213227], [0.026972, 3.016746, 38.424361], [0.027857, 3.051332, 46.613327]]}}, "run_times": ["r²SCAN relaxation of a strained layer in the DFT code, 4 runs (20 atoms): 38 to 79 s each on 16 vCPUs (AMD EPYC).", "r²SCAN bands and permittivity of a strained layer in the DFT code, 2 runs (20 atoms): 77 to 127 s each on 16 vCPUs (AMD EPYC).", "r²SCAN, HSE06, dielectric-dependent hybrid and spin–orbit levels of a strained layer in the DFT code, 2 runs (20 atoms): 122 to 123 s each on 16 vCPUs (AMD EPYC).", "r²SCAN relaxation of the superlattice (120 atoms): 331 s on 16 vCPUs (Intel Xeon)."]}